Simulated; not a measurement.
{"formula": "MgHgTe2", "space_group": "P3m1", "property": "band gap under pressure", "method": {"name": "r²SCAN+rVV10, from cells of slightly less and more volume with the shape and atoms relaxed, at 0 K", "program": "dft", "known_error": "In our tests of r²SCAN on nine mostly stiff crystals without moments, the gap's dE/d ln V was on average 1.0 eV from the measured one and its dE/dP 7 meV per GPa, though a soft crystal's error per GPa can be many times that."}, "notes": ["The remaining notes are on the crystal's structure and ground state.", "The ground state's two gaps alone don't show whether spin–orbit coupling has inverted the bands.", "Without spin–orbit coupling, a narrow gap in r²SCAN+rVV10 of a compound of Sb, Te, Hg or Tl can be too wide as well as too narrow.", "With spin–orbit coupling a gap in r²SCAN+rVV10 is usually too narrow, unless the bands are inverted, so it needn't be nearer the real one than the gap without."], "caution": "Some of these results are doubtful; see the notes after them.", "values": {"gap_slope_with_pressure_meV_per_GPa": 68.3, "gap_slope_with_log_volume_eV": -2.76, "least_direct_gap_slope_with_log_volume_eV": -2.76, "hydrostatic_bulk_modulus_GPa": 40.5}, "structure": {"cell": {"a": 4.589, "c": 7.479}, "sites": [["Mg", "1a", 0, 0, 0], ["Hg", "1b", "1/3", "2/3", 0.4932], ["Te", "1a", 0, 0, 0.6251], ["Te", "1b", "1/3", "2/3", 0.1143]], "relaxed_in": "r²SCAN+rVV10", "starting_structure": "a calculated one from the Alexandria database"}, "ground_state": {"method": "r²SCAN+rVV10", "program": "dft", "energy_above_hull_meV_per_atom": 15, "band_gap_eV": 0.64, "band_gap_with_spin_orbit_eV": 0.4, "magnetic_order": "none"}, "notes_on_the_results": {"notes": ["With 2% less and more volume (steps of 0.02 in ln V), and the shape and atoms relaxed, the pressure changes by +0.85 and −0.77 GPa, which is a bulk modulus of 40.5 GPa. Each 1% of volume changes a by 0.34% and c by 0.33%.", "The r²SCAN+rVV10 gap changes by +56 meV when squeezed and by −55 meV when stretched, so dE/d ln V is −2.76 eV and dE/dP is 68.3 meV per GPa.", "The gap stays direct, so the least direct gap has nearly the same slope.", "Spin–orbit coupling may invert the bands, and these values, which leave it out, could then be far off."]}, "run_times": {"this_property": ["r²SCAN+rVV10 relaxation in a fixed cell, 5 runs (4 atoms, 320 k-points): from 10 s (1 step) to 23 s (4 steps) on 4 vCPUs (AMD EPYC), summing to 78 s.", "r²SCAN+rVV10 single point with band energies, 3 runs (4 atoms, bands at 46 k-points): from 10 s (240 k-points) to 12 s (196 k-points) on 4 vCPUs (AMD EPYC), summing to 32 s.", "Together these used 7.3 vCPU-minutes."]}}